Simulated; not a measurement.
{"formula": "Sc4ON3", "space_group": "Pm-3m", "property": "optical response and colour of a metal", "method": {"name": "r²SCAN", "program": "dft", "known_error": "In our tests on 21 metals, its reflectance near 633 nm missed the measured one by 4 percentage points in the median, but by 19 to 28 in copper, TiN and AuAl₂, and in an earlier test by 38 in VN."}, "notes": ["The spectrum is that of independent particles, without local fields or spin–orbit coupling. The free electrons' damping isn't calculated, but taken as 0.1 eV. The transitions between bands are smeared by 0.1 eV, and their lifetimes, which would smooth peaks and dips, are left out.", "A reflectance is a flat surface's at normal incidence, and the colour is that of its mirror reflection in daylight. They and ε are means over polarisations. The film is free-standing and has that mean ε, and the sunlight is AM1.5G. The sphere is far smaller than the wavelength, and a value for a range is a mean over photon energy. The dip is the lowest clear local minimum from 390 to 750 nm, and its place is only rough.", "The lowest plasmon is taken as the first energy at which ε₁ rises through zero with an ε₂ under 2, or under 5 if that zero is sharp. The strongest peak of energy loss can lie far higher."], "values": {"unscreened_plasma_energy_of_free_electrons_eV": 4.51, "lowest_plasmon_eV": 1.82, "interband_onset_eV": null, "width_of_clear_window_above_plasmon_eV": 0.78, "reflectance_percent": {"450 nm": 19, "550 nm": 8, "633 nm": 2, "650 nm": 3}, "permittivity_at_633_nm": {"ε1": 1.2, "ε2": 0.67}, "dip_in_reflectance": {"wavelength_nm": 630, "reflectance_percent": 2}, "interband_ε2": {"0.5 eV": 18, "0.75 eV": 3.9, "1 eV": 1.5, "1.25 eV": 0.85, "1.5 eV": 0.56, "2 eV": 0.39, "3 eV": 3.1, "5 eV": 4.9}, "colour_CIELAB": {"L*": 34, "a*": -3, "b*": -29, "C*": 29}, "sunlight_absorbed_by_an_opaque_piece_percent": 51, "daylight_through_a_10_nm_film_percent": 93, "absorption_of_a_small_sphere_in_water_um2_per_um3": {"400 to 700 nm": 5.3, "700 to 1350 nm": 35}, "mean_interband_ε2_from_800_to_2500_nm": 3.2}, "structure": {"cell": {"a": 4.478}, "sites": [["Sc", "1a", 0, 0, 0], ["Sc", "3c", 0, 0.5, 0.5], ["O", "1b", 0.5, 0.5, 0.5], ["N", "3d", 0.5, 0, 0]], "relaxed_in": "r²SCAN", "starting_structure": "a calculated one from the Open Quantum Materials Database"}, "ground_state": {"method": "r²SCAN", "program": "dft", "energy_above_hull_meV_per_atom": 12, "magnetic_order": "none"}, "notes_on_the_results": {"notes": ["With the transitions between bands, the lowest plasmon lies at 1.82 eV, where the mean ε₁ rises through zero and ε₂, with the free electrons' part, is 0.74.", "Up to 8 eV, the mean ε₂ of the transitions between bands has a local peak of 8.1 at 7.4 eV. It is already over 1 at 0.3 eV, the lowest energy that is looked at, so no onset is given. But it falls under 1 higher up. Counting only energies below 5 eV, it stays there longest from 1.12 eV, and that stretch ends at 2.60 eV. It stays under 1 from the plasmon up to 2.60 eV, which is a clear window of 0.78 eV.", "Between 0.5 and 5 eV, a small sphere of it in water absorbs with its most prominent peak at 1.51 eV, where its cross-section for each volume is 142 μm² per μm³ and ε is −3.5 + 1.1i. The sphere's plasmon needs ε₁ near −3.5 and a small ε₂."]}, "run_times": {"this_property": ["r²SCAN single point with independent-particle optics (8 atoms, 686 k-points, 50 empty bands, k·p interpolation between the k-points): 1.7 min on 4 vCPUs (AMD EPYC)."]}}